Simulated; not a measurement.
{"formula": "Ag2V4O11", "space_group": "C2/m", "property": "point defect", "of": {"defect": "Ti on V's site", "site": ["V", "4i", 0.1461, 0, 0.15]}, "method": {"name": "HSE06 supercell at one k-point, with the atoms held where r²SCAN left them after a search in PBEsol, and corrected for its size", "program": "VASP 6.6.1, with our DFT code for the band gap and the permittivities, and pydefect 0.10.1 for the correction", "known_error": "Only two deep acceptors' levels were checked, which were 0.06 and 0.13 eV deeper than measured; it binds localised holes less deeply than our study in r²SCAN, by up to 2 eV in the widest gaps."}, "notes": ["Charges from +1 to −1 were calculated, in a supercell of 102 atoms whose images lie 10.1 Å apart. There, at one mean-value k-point, away from Γ, VASP relaxed twelve defect structures with PBEsol, and then, with r²SCAN, the best at each charge that the defect held. A relaxation stops, often at its first step in the second functional, once it is predicted to gain under 4 meV more in the first or 8 meV in the second, and that gain is counted. One that runs out of steps may have up to 50 meV left. The size correction (after Kumagai and Oba) uses a static permittivity of 10 to 51 by axis. Of two sites it is on the one that is lowest at a charge of −1, by 0.01 eV in PBEsol. Its other charges were started only there, and on another site its levels may differ.", "Where Ti has a partly filled d or f shell, its levels are less sure, since its structures and spins come from semilocal functionals, and a hybrid too can misplace such a shell.", "This Ti has no valence electron left to give once the defect's charge is −1, so at +1 the further holes are on the host's atoms. Only the nearest neighbours are listed, so longer bonds may be left out.", "The remaining notes are on the crystal's structure and ground state.", "r²SCAN puts Cu's and Ag's filled d levels too high, so such a compound's gap is typically 0.8 to 1.5 eV too narrow, and can close."], "caution": "Some of these results are doubtful; see the notes after them.", "structure": {"cell": {"a": 15.271, "b": 3.542, "c": 9.449, "beta": 127.24}, "sites": [["Ag", "4i", 0.1172, 0, 0.7261], ["V", "4i", 0.1461, 0, 0.15], ["V", "4i", 0.3663, 0, 0.5776], ["O", "2a", 0, 0, 0], ["O", "4i", 0.1652, 0, 0.4092], ["O", "4i", 0.1782, 0, 0.0172], ["O", "4i", 0.3187, 0, 0.3584], ["O", "4i", 0.3465, 0, 0.7819], ["O", "4i", 0.5005, 0, 0.3119]], "relaxed_in": "r²SCAN", "starting_structure": "a measured one from the Crystallography Open Database"}, "values": {"host_band_gap_eV": 1.9, "stable_charges": [1, -1], "transition_levels": [{"charges": "+1/-1", "above_valence_band_eV": 0.56, "below_conduction_band_eV": 1.33}]}, "ground_state": {"method": "r²SCAN", "program": "our DFT code", "energy_above_hull_meV_per_atom": 4, "magnetic_order": "none"}, "notes_on_the_results": {"notes": ["VASP then ran HSE06 on three of the defect's structures and on the perfect cell, with the atoms held. Those are the states that were stable in r²SCAN or might become so, with any other spin that lay lowest in PBEsol but that neither of the two could hold, and the hybrid hasn't tested any other charge. The valence-band top is the perfect cell's highest level, moved by r²SCAN's step from its k-point to the true top, and the gap of 1.9 eV is HSE06's by our DFT code.", "As the Fermi level rises through the gap, the defect's charge goes from +1 to −1. (+1/−1) lies 0.56 eV above the valence-band top and 1.33 eV below the conduction-band bottom. It takes more than one electron at once (negative U), and there the charge 0 lies 0.16 eV higher.", "Counting from the valence-band top, the study from r²SCAN's energies, in the same gap, has (+1/0) at 0.45 eV; (0/−1) at 0.54 eV. That study's energy at a charge of 0 isn't plain r²SCAN's, whose self-interaction tends to spread a carrier. The trapped hole's energy is taken from its orbital, as calculated in the same structure without that carrier.", "At a charge of −1, it has 4 O at 1.67 to 1.95 Å, where V had 4 O at 1.60 to 1.86 Å. At a charge of +1, it has 6 O at 1.89 to 2.07 Å, where V had 4 O at 1.60 to 1.86 Å, and lies 0.4 Å off the site, and one O atom has moved 1.1 Å off its site, and two O have formed a bond of 1.45 Å.", "At a charge of 0, HSE06 leaves a force of 1.9 eV/Å, net of any in the perfect cell, on an atom of a localised state that misses being stable by 0.16 eV, so that state might gain up to some tenths of an eV by relaxing. With self-interaction taken out, the study in r²SCAN traps a hole 0.54 eV from the valence-band top, at a charge of 0. Methods can differ by half an eV or more on such a carrier, even on one structure."]}, "run_times": {"this_property": ["Our DFT code, r²SCAN single point (17 atoms, 48 k-points): 9 s on 4 vCPUs (AMD EPYC).", "Our DFT code, HSE06 single point with band energies (17 atoms, 81 k-points, bands at 8 k-points): 3.9 min on 16 vCPUs (AMD EPYC).", "Our DFT code, r²SCAN single point with band energies (17 atoms, 108 k-points, bands at 4 k-points): 21 s on 4 vCPUs (AMD EPYC).", "Our DFT code, r²SCAN DFPT Γ-point phonons, permittivity and Born charges with their ground state (17 atoms, 120 k-points, further k-points of its own for the field's response): 73 s on 16 vCPUs (AMD EPYC).", "pydefect, finite-size charge corrections, 25 runs: 2 to 4 s each on 4 vCPUs, summing to 70 s.", "Its runs, timed or not, include those on the perfect crystal, and the semilocal search for the defect's structures."]}}